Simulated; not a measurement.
{"formula": "La4RuCu3", "space_group": "P4/mmm", "property": "Mössbauer parameters", "of": {"nucleus": "99Ru"}, "method": {"name": "r²SCAN", "program": "dft", "known_error": "In our tests its isomer shifts missed 11 measured ones by 0.06 mm/s on average, of a range of 1.9."}, "notes": ["The parameters are for atoms at rest. Velocities are for the γ ray of 89.4 keV. The coupling is eQVzz, for the excited level's tabulated quadrupole moment Q of +231 mb (Stone, IAEA, INDC(NDS)-0833, 2021).", "The isomer shift is against Ru metal, from the density at the nucleus by a straight line that is fitted to the measured shifts of 11 sites. Four of those are complex ions, which we calculated in salts of our own choice. We haven't compared this nucleus's calculated couplings with measured ones."], "caution": "Some of these results are doubtful; see the notes after them.", "values": {"sites": {"Ru": {"isomer_shift_mm_per_s": -0.03, "quadrupole_coupling_mm_per_s": 0.12, "Vzz_1e21_V_per_m2": 1.59, "asymmetry": 0, "Vzz_axis": "along c"}}}, "structure": {"cell": {"a": 3.59, "c": 14.79}, "sites": [["La", "2g", 0, 0, 0.1179], ["La", "2g", 0, 0, 0.3727], ["Ru", "1c", 0.5, 0.5, 0], ["Cu", "1d", 0.5, 0.5, 0.5], ["Cu", "2h", 0.5, 0.5, 0.2524]], "relaxed_in": "r²SCAN", "starting_structure": "a guess, made by putting other elements into a known structure and scaling its cell"}, "ground_state": {"method": "r²SCAN", "program": "dft", "energy_above_hull_meV_per_atom": 113, "magnetic_order": "none"}, "notes_on_the_results": {"notes": ["At Ru, a coarser mesh of k-points changes the quadrupole coupling by 0.01 mm/s.", "By Löwdin's projections, Ru's d orbitals hold 7.47 electrons, and dxy + dx²−y² − (dxz + dyz)/2 − dz² is −0.08, with z along the axis of Vzz. These counts move charge from anions to cations, so they compare only between sites with like neighbours, and to about 0.03 electron. A positive imbalance makes Vzz more positive, but uneven p orbitals, which aren't counted, often outweigh it."]}, "run_times": {"this_property": ["r²SCAN single point with electric field gradients (8 atoms, 2,048 k-points): 19 s on 16 vCPUs (AMD EPYC).", "r²SCAN single point with electric field gradients (8 atoms, 972 k-points): 40 s on 4 vCPUs (Intel Xeon).", "r²SCAN single point (8 atoms, 484 k-points): 33 s on 4 vCPUs (Intel Xeon).", "Together these used 9.9 vCPU-minutes."]}}